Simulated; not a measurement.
{"formula": "BaNi(SeO4)2", "space_group": "R-3", "property": "phonon spectrum", "method": {"name": "harmonic phonons by finite displacements in r²SCAN+U", "program": "The DFT code for the forces and phonopy 4.13 for the interpolation, with our own scripts for the force constants and sums", "known_error": "In our tests of r²SCAN on magnetic insulators, mostly with a U, the highest optical frequency at Γ, without any longitudinal shift, was typically 1% from the measured one and at worst 35% (17 crystals), and the entropy, which lacks the spins' part, up to 22% too low (4)."}, "notes": ["The force constants are from frozen waves at 4 distinct wavevectors, on a superlattice that is at least 10 Å across.", "The LO–TO splitting is from Born charges and ε∞ found by perturbation theory with PBEsol+U, on the crystal as relaxed in PBEsol+U, with a U of 6.2 eV on Ni, so the longitudinal modes and the highest frequency are less sure than the rest.", "The optical frequencies at Γ are without the shift of the longitudinal modes.", "The sums over the modes are given whether or not the crystal survives to each temperature, and leave out anharmonicity, thermal expansion and the spins' part.", "An instability between the calculated wavevectors could be missed, as could a weak one to a uniform strain.", "The Debye temperature is that of a Debye spectrum with the same mean frequency, and can lie far from the usual one, which rests on the sound waves.", "The dispersion's lines are in the reciprocal axes of the conventional cell, and run from Γ up to the wave that doubles the primitive cell. A point with * is interpolated, which is least sure for the lowest branches, and can make a real mode imaginary. At ζ = 0 the longitudinal modes have their shift for that direction.", "Wavevectors q are in the reciprocal axes of the conventional cell.", "The remaining notes are on the crystal's structure and ground state.", "In our tests on oxides of divalent Mn or Ni, the gap in r²SCAN with a U was mostly too narrow, by up to 1.8 eV.", "r²SCAN+U can choose the wrong magnetic order, or give one to a crystal that really has none."], "caution": "The crystal's structure or ground state is in some doubt; see the notes after the results.", "structure": {"cell": {"a": 5.002, "c": 22.605}, "sites": [["Ba", "3a", 0, 0, 0], ["Ni", "3b", 0, 0, 0.5], ["Se", "6c", 0, 0, 0.2403], ["O", "6c", 0, 0, 0.3135], ["O", "18f", 0.0096, 0.3551, 0.8875]], "relaxed_in": "r²SCAN+U (U = 2.4 eV on Ni)", "starting_structure": "a calculated one from the Alexandria database"}, "values": {"has_imaginary_modes": false, "highest_frequency_cm-1": 913, "optical_frequencies_at_gamma_cm-1": [87, 87, 95, 126, 126, 133, 133, 149, 197, 197, 203, 228, 228, 289, 289, 342, 342, 365, 365, 402, 432, 444, 444, 449, 449, 825, 835, 838, 846, 846, 849, 849, 886], "highest_longitudinal_frequency_at_gamma_cm-1": 904, "frequencies_at_zone_boundary_cm-1": {"q = (0, 1/2, 1)": [50, 69, 79, 96, 102, 115, 125, 138, 138, 171, 176, 180, 183, 193, 219, 230, 235, 288, 345, 356, 356, 370, 399, 413, 448, 461, 468, 472, 828, 831, 840, 846, 851, 858, 869, 913], "q = (0, 0, 3/2)": [58, 58, 58, 58, 65, 90, 120, 120, 156, 164, 164, 165, 165, 213, 235, 235, 289, 289, 353, 353, 358, 358, 432, 437, 437, 453, 455, 455, 834, 835, 846, 846, 850, 850, 886, 890], "q = (1/2, 0, 1/2)": [58, 71, 88, 99, 103, 114, 133, 135, 154, 157, 167, 178, 184, 185, 212, 234, 241, 291, 345, 347, 358, 370, 404, 413, 449, 454, 460, 487, 830, 830, 845, 846, 850, 858, 870, 909]}, "dispersion_cm-1": {"(ζ, 0, 0)": {"ζ = 0": [0, 0, 0, 87, 95, 98, 126, 126, 133, 141, 149, 197, 197, 203, 228, 251, 289, 289, 342, 350, 365, 365, 402, 432, 444, 444, 449, 485, 825, 835, 838, 846, 846, 849, 886, 904], "ζ = 3/4*": [44, 53, 72, 95, 100, 108, 120, 130, 142, 155, 164, 170, 185, 210, 221, 229, 268, 286, 347, 353, 359, 365, 402, 423, 447, 452, 457, 483, 828, 831, 842, 847, 854, 859, 868, 906], "ζ = 3/2": [50, 69, 79, 96, 102, 115, 125, 138, 138, 171, 176, 180, 183, 193, 219, 230, 235, 288, 345, 356, 356, 370, 399, 413, 448, 461, 468, 472, 828, 831, 840, 846, 851, 858, 869, 913]}, "(ζ, ζ, 0)": {"ζ = 0": [0, 0, 0, 87, 95, 98, 126, 126, 133, 141, 149, 197, 197, 203, 228, 251, 289, 289, 342, 350, 365, 365, 402, 432, 444, 444, 449, 485, 825, 835, 838, 846, 846, 849, 886, 904], "ζ = 1/3*": [54, 81, 81, 101, 108, 115, 123, 139, 146, 169, 174, 175, 178, 189, 192, 238, 267, 267, 345, 351, 360, 365, 407, 408, 450, 460, 464, 480, 830, 830, 841, 842, 860, 862, 863, 908], "ζ = 1/2": [50, 69, 79, 96, 102, 115, 125, 138, 138, 171, 176, 180, 183, 193, 219, 230, 235, 288, 345, 356, 356, 370, 399, 413, 448, 461, 468, 472, 828, 831, 840, 846, 851, 858, 869, 913]}, "(0, 0, ζ)": {"ζ = 0": [0, 0, 0, 87, 87, 122, 126, 126, 133, 133, 149, 197, 197, 211, 228, 228, 289, 290, 342, 342, 365, 365, 432, 444, 444, 449, 449, 450, 834, 835, 846, 846, 849, 849, 886, 887], "ζ = 3/4*": [31, 31, 37, 79, 79, 110, 121, 121, 146, 146, 153, 185, 185, 212, 232, 232, 289, 289, 346, 346, 362, 362, 432, 440, 440, 451, 453, 453, 834, 835, 846, 846, 849, 849, 886, 889], "ζ = 3/2": [58, 58, 58, 58, 65, 90, 120, 120, 156, 164, 164, 165, 165, 213, 235, 235, 289, 289, 353, 353, 358, 358, 432, 437, 437, 453, 455, 455, 834, 835, 846, 846, 850, 850, 886, 890]}}, "density_of_states": {"bin_width_cm-1": 50, "percent_of_modes": [1, 11, 13, 13, 7, 5, 3, 8, 7, 9, 0, 0, 0, 0, 0, 0, 11, 9, 3]}, "mean_frequency_cm-1": 381, "mean_frequency_by_element_cm-1": {"Ba": 83, "Ni": 212, "Se": 338, "O": 449}, "debye_temperature_of_the_mean_frequency_K": 730, "widest_gap_cm-1": 338, "branch_groups": [{"branches": 18, "range_cm-1": [0, 291], "kinetic_energy_percent": {"O": 47, "Se": 21, "Ba": 17, "Ni": 15}}, {"branches": 4, "range_cm-1": [342, 371], "kinetic_energy_percent": {"O": 95}}, {"branches": 6, "range_cm-1": [397, 487], "kinetic_energy_percent": {"O": 82, "Se": 15}}, {"branches": 8, "range_cm-1": [825, 913], "kinetic_energy_percent": {"O": 84, "Se": 16}}], "zero_point_energy_meV_per_atom": 70.8, "vibrational_free_energy_meV_per_atom": {"50 K": 70, "100 K": 68, "200 K": 57, "298 K": 38, "600 K": -54, "1000 K": -230}, "vibrational_entropy_J_per_K_mol_atoms": {"50 K": 2.0, "100 K": 6.5, "200 K": 14.9, "298 K": 21.6, "600 K": 36.1, "1000 K": 48.1}, "isochoric_heat_capacity_J_per_K_mol_atoms": {"50 K": 4.1, "100 K": 9.1, "200 K": 15.1, "298 K": 18.5, "600 K": 22.7, "1000 K": 24.0}, "isochoric_specific_heat_at_298_K_J_per_g_K": 0.46, "mean_on_site_force_constant_N_per_m": {"Ba": 66, "Ni": 184, "Se": 933, "O": 262}, "rms_displacement_along_one_axis_at_298_K_Å": {"Ba": 0.105, "Ni": 0.081, "Se": 0.078, "O": 0.105}, "rms_displacement_along_one_axis_at_0_K_Å": {"Ba": 0.041, "Ni": 0.041, "Se": 0.036, "O": 0.062}, "rms_displacement_by_axis_at_298_K_Å": {"Ba": {"c": 0.12, "perpendicular to c": 0.097}, "Ni": {"c": 0.089, "perpendicular to c": 0.077}, "Se": {"c": 0.087, "perpendicular to c": 0.074}, "O": {"c": 0.115, "perpendicular to c": 0.099}}}, "ground_state": {"method": "r²SCAN+U", "program": "dft", "energy_above_hull_meV_per_atom": 21, "magnetic_order": "ferromagnetic", "kind_of_order_is_decided_in_this_method": false}, "notes_on_the_results": {"notes": ["The zone's boundary is listed only where a wave doubles the cell. The softest mode there has 71% of its kinetic energy on Ba, 12% on Se and 12% on O, and moves the atoms mostly along c. Ba moves furthest.", "The forces are those of its calculated ferromagnetic order at 0 K.", "The remaining notes are on the crystal's structure and ground state.", "The magnetic order is undecided, since the lowest states are too close to rank with confidence.", "The gap depends on the order: in r²SCAN+U and on the same k-points, another state, with opposed spins and no net moment, has a gap that is 0.06 eV wider."]}, "run_times": {"this_property": ["r²SCAN+U single point (12 atoms, 128 k-points, spin-polarised): 28 s on 4 vCPUs (AMD EPYC).", "r²SCAN+U single point, 59 runs (spin-polarised): from 13 s (12 atoms, 128 k-points) to 51 s (24 atoms, 64 k-points) on 16 vCPUs (AMD EPYC), summing to 28 min.", "PBEsol+U single point, 2 runs (12 atoms, spin-polarised): 7 s (64 k-points) and 18 s (256 k-points) on 4 vCPUs (AMD EPYC).", "PBEsol+U relaxation (12 atoms, 64 k-points, spin-polarised, 6 steps): 21 s on 4 vCPUs (AMD EPYC).", "PBEsol+U single point with band energies, 2 runs (12 atoms, 256 k-points, spin-polarised): 10 s (bands at 53 k-points) and 13 s (bands at 79 k-points) on 16 vCPUs (AMD EPYC).", "PBEsol+U single point with band energies (12 atoms, 256 k-points, bands at 7 k-points, spin-polarised): 20 s on 4 vCPUs (AMD EPYC).", "PBEsol+U DFPT permittivity and Born charges with their ground state (12 atoms, 64 k-points, further k-points of its own for the field's response, spin-polarised): 20 s on 16 vCPUs (AMD EPYC).", "phonopy, phonon spectrum and thermal properties from given force constants (12 atoms): 5 s on 4 vCPUs (AMD EPYC).", "phonopy, phonon density of states from given force constants (12 atoms): 3 s on 4 vCPUs (AMD EPYC).", "phonopy, phonon dispersion from given force constants (12 atoms): 2 s on 4 vCPUs (AMD EPYC).", "Together these used 7.8 vCPU-hours."]}}